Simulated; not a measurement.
{"formula": "C14H6Ag2N2O10U", "space_group": "P-1", "property": "electric field gradients and quadrupole couplings", "method": {"name": "r²SCAN+rVV10", "program": "dft", "known_error": "In our tests on 74 crystals, 83 quadrupole couplings of various elements lay typically 10% from the measured ones, and within 25% four times in five, though small ones can be far off."}, "notes": ["The gradients are for atoms at rest. Vzz is the tensor's principal value of largest size. A coupling is the size of eQVzz/h, for the isotope's tabulated quadrupole moment Q (Stone, IAEA, INDC(NDS)-0833, 2021). A site's number counts its element's sites in the structure's order. The gradients are calculated with harder PAW data than usual, which can change the gradients at elements other than U by about a tenth.", "Spin–orbit coupling is left out, which can move the gradients at and beside U. In our tests it moved some heavy elements' by next to nothing, and Bi's in Bi₂Se₃ by over half.", "Our tests had no ²H, and no ¹⁴N in a molecule. Where water or a CH₃, NH₃ or NH₄ group turns, a measured coupling is an average, and can be far smaller.", "The remaining notes are on the crystal's structure and ground state.", "r²SCAN+rVV10 puts Cu's and Ag's filled d levels too high, so such a compound's gap is typically 0.6 to 1.1 eV too narrow, and can close.", "With spin–orbit coupling a gap in r²SCAN+rVV10 is usually too narrow, so it needn't be nearer the real one than the gap without."], "caution": "Some of these results are doubtful; see the notes after them.", "structure": {"cell": {"a": 8.402, "b": 9.216, "c": 11.75, "alpha": 72.8, "beta": 69.38, "gamma": 67.28}, "sites": [["Ag", "2i", 0.014, 0.3681, 0.2163], ["Ag", "2i", 0.1165, 0.1046, 0.4147], ["U", "2i", 0.3769, 0.2286, 0.6783], ["C", "2i", 0.0378, 0.2907, 0.943], ["C", "2i", 0.0871, 0.0336, 0.1001], ["C", "2i", 0.1444, 0.5619, 0.5079], ["C", "2i", 0.1425, 0.1219, 0.9841], ["C", "2i", 0.2031, 0.8853, 0.1364], ["C", "2i", 0.2618, 0.5035, 0.2899], ["C", "2i", 0.2751, 0.4696, 0.41], ["C", "2i", 0.2872, 0.8152, 0.5908], ["C", "2i", 0.3695, 0.8301, 0.0546], ["C", "2i", 0.4101, 0.1199, 0.152], ["C", "2i", 0.4097, 0.4333, 0.2007], ["C", "2i", 0.4116, 0.9249, 0.9393], ["C", "2i", 0.4351, 0.6676, 0.7657], ["C", "2i", 0.44, 0.7047, 0.6414], ["O", "2i", 0.0265, 0.6868, 0.4794], ["O", "2i", 0.093, 0.6339, 0.9844], ["O", "2i", 0.1019, 0.3466, 0.8286], ["O", "2i", 0.1324, 0.8517, 0.6602], ["O", "2i", 0.1736, 0.5056, 0.6144], ["O", "2i", 0.2734, 0.1203, 0.641], ["O", "2i", 0.2894, 0.2372, 0.1175], ["O", "2i", 0.329, 0.8635, 0.4739], ["O", "2i", 0.397, 0.0307, 0.2587], ["O", "2i", 0.4835, 0.3313, 0.7183], ["N", "2i", 0.2996, 0.0675, 0.9036], ["N", "2i", 0.4168, 0.3602, 0.445], ["H", "2i", 0.0409, 0.916, 0.8377], ["H", "2i", 0.1392, 0.5863, 0.2681], ["H", "2i", 0.166, 0.8178, 0.2289], ["H", "2i", 0.3122, 0.7152, 0.8336], ["H", "2i", 0.4035, 0.4594, 0.1059], ["H", "2i", 0.4692, 0.7189, 0.0795]], "relaxed_in": "r²SCAN+rVV10", "starting_structure": "a measured one from the Crystallography Open Database"}, "values": {"sites": {"Ag1": {"Vzz_1e21_V_per_m2": -10.6, "asymmetry": 0.87}, "Ag2": {"Vzz_1e21_V_per_m2": -9.31, "asymmetry": 0.77}, "U": {"Vzz_1e21_V_per_m2": 101, "asymmetry": 0.13, "Vzz_axis": "towards a neighbouring O"}, "C1": {"Vzz_1e21_V_per_m2": 4.41, "asymmetry": 0.42}, "C2": {"Vzz_1e21_V_per_m2": 4.43, "asymmetry": 0.16}, "C3": {"Vzz_1e21_V_per_m2": 4.41, "asymmetry": 0.29}, "C4": {"Vzz_1e21_V_per_m2": 3.37, "asymmetry": 0.63}, "C5": {"Vzz_1e21_V_per_m2": 4.73, "asymmetry": 0.04}, "C6": {"Vzz_1e21_V_per_m2": 4.09, "asymmetry": 0.09}, "C7": {"Vzz_1e21_V_per_m2": 3.2, "asymmetry": 0.61}, "C8": {"Vzz_1e21_V_per_m2": 4.45, "asymmetry": 0.28}, "C9": {"Vzz_1e21_V_per_m2": 4.24, "asymmetry": 0.13}, "C10": {"Vzz_1e21_V_per_m2": 4.33, "asymmetry": 0.25}, "C11": {"Vzz_1e21_V_per_m2": 4.53, "asymmetry": 0.02}, "C12": {"Vzz_1e21_V_per_m2": 3.06, "asymmetry": 0.65}, "C13": {"Vzz_1e21_V_per_m2": 4.15, "asymmetry": 0.15}, "C14": {"Vzz_1e21_V_per_m2": 3.11, "asymmetry": 0.64}, "O1": {"Vzz_1e21_V_per_m2": -12.3, "asymmetry": 0.44, "isotope": "17O", "quadrupole_coupling_size_MHz": 7.61, "highest_NQR_line_MHz": 2.2}, "O2": {"Vzz_1e21_V_per_m2": -13.9, "asymmetry": 0.14, "isotope": "17O", "quadrupole_coupling_size_MHz": 8.58, "highest_NQR_line_MHz": 2.56}, "O3": {"Vzz_1e21_V_per_m2": 9.83, "asymmetry": 0.82, "isotope": "17O", "quadrupole_coupling_size_MHz": 6.08, "highest_NQR_line_MHz": 1.66}, "O4": {"Vzz_1e21_V_per_m2": -12.1, "asymmetry": 0.5, "isotope": "17O", "quadrupole_coupling_size_MHz": 7.51, "highest_NQR_line_MHz": 2.15}, "O5": {"Vzz_1e21_V_per_m2": 9.56, "asymmetry": 0.85, "isotope": "17O", "quadrupole_coupling_size_MHz": 5.92, "highest_NQR_line_MHz": 1.6}, "O6": {"Vzz_1e21_V_per_m2": -0.41, "asymmetry": 0.24, "isotope": "17O", "quadrupole_coupling_size_MHz": 0.255, "highest_NQR_line_MHz": 0.075}, "O7": {"Vzz_1e21_V_per_m2": -12.0, "asymmetry": 0.56, "isotope": "17O", "quadrupole_coupling_size_MHz": 7.41, "highest_NQR_line_MHz": 2.11}, "O8": {"Vzz_1e21_V_per_m2": 9.44, "asymmetry": 0.9, "isotope": "17O", "quadrupole_coupling_size_MHz": 5.84, "highest_NQR_line_MHz": 1.57}, "O9": {"Vzz_1e21_V_per_m2": 9.53, "asymmetry": 0.9, "isotope": "17O", "quadrupole_coupling_size_MHz": 5.9, "highest_NQR_line_MHz": 1.59}, "O10": {"Vzz_1e21_V_per_m2": -0.39, "asymmetry": 0.52, "isotope": "17O", "quadrupole_coupling_size_MHz": 0.24, "highest_NQR_line_MHz": 0.069}, "N1": {"Vzz_1e21_V_per_m2": -7.06, "asymmetry": 0.28, "isotope": "14N", "quadrupole_coupling_size_MHz": 3.49, "highest_NQR_line_MHz": 2.86}, "N2": {"Vzz_1e21_V_per_m2": -7.12, "asymmetry": 0.27, "isotope": "14N", "quadrupole_coupling_size_MHz": 3.52, "highest_NQR_line_MHz": 2.88}, "H1": {"Vzz_1e21_V_per_m2": 2.67, "asymmetry": 0.04, "isotope": "2H", "quadrupole_coupling_size_MHz": 0.184, "highest_NQR_line_MHz": 0.14}, "H2": {"Vzz_1e21_V_per_m2": 2.68, "asymmetry": 0.03, "isotope": "2H", "quadrupole_coupling_size_MHz": 0.186, "highest_NQR_line_MHz": 0.141}, "H3": {"Vzz_1e21_V_per_m2": 2.67, "asymmetry": 0.03, "isotope": "2H", "quadrupole_coupling_size_MHz": 0.184, "highest_NQR_line_MHz": 0.14}, "H4": {"Vzz_1e21_V_per_m2": 2.66, "asymmetry": 0.06, "isotope": "2H", "quadrupole_coupling_size_MHz": 0.184, "highest_NQR_line_MHz": 0.141}, "H5": {"Vzz_1e21_V_per_m2": 2.72, "asymmetry": 0.04, "isotope": "2H", "quadrupole_coupling_size_MHz": 0.188, "highest_NQR_line_MHz": 0.143}, "H6": {"Vzz_1e21_V_per_m2": 2.72, "asymmetry": 0.03, "isotope": "2H", "quadrupole_coupling_size_MHz": 0.188, "highest_NQR_line_MHz": 0.142}}}, "ground_state": {"method": "r²SCAN+rVV10", "program": "dft", "energy_above_hull_meV_per_atom": 204, "magnetic_order": "none"}, "notes_on_the_results": {"notes": ["Where the asymmetry is near 1, Vzz's sign and axis say little.", "The remaining notes are on the crystal's structure and ground state.", "The ground state's band edges weren't searched for again with spin–orbit coupling, so its gap with that may be too wide."]}, "run_times": {"this_property": ["r²SCAN+rVV10 single point with electric field gradients (70 atoms, 60 k-points, 800 eV cutoff): 5.5 min on 16 vCPUs (AMD EPYC)."]}}